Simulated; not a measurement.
{"material": "amorphous SiO₂/largely crystalline HfO₂ with an oxide layer of 75% Dy and 25% Ti", "family": "dipole layers between amorphous silica and largely crystalline hafnia", "design": {"dopant": "Dy", "codopant": "Ti", "share": 25}, "added_cations_1e14_per_cm2": {"Dy": 5.44, "Ti": 1.81}, "method": "Learned potentials made this structure. NEP89 quenched the two films, and PET-MAD relaxed them, and then, with every mass set to 25 u, melted the middle of the stack at 5000 K, held it at 3200 K for 4.5 ps, cooled it to 1400 K in 9 ps and then to 100 K, and relaxed it. r²SCAN in our DFT code at 500 eV (PAW, Γ point, dipole correction) then relaxed it for up to 12 steps, towards 0.12 eV/Å. Atoms tagged 0 stayed where the potentials put them, and those tagged 2 moved as one body. The undoped stacks' and crystalline oxides' values were calculated beforehand in our DFT code, with the same PAW files. A threshold shift is the vacuum step of a blank, which is the same stack with a layer of HfO₂, less this stack's. The learned potential is poor for open 4f shells, so it melted Y in place of Dy, and only the DFT relaxation tells the two apart. There Dy is trivalent, with its 4f electrons held in the core, so their levels are left out of the gap.", "check_against_measurements": "This method missed its check: for six elements, differences between mean shifts were 0.32 V off, where 0.25 was allowed and predicting no change gives 0.44. That supports a large change's direction, and not its size. The other quantities are unchecked. Measured with Dy alone, in other stacks: about −0.25 V from a 1 nm cap, of which an unknown share reached the interface (Van Elshocht et al., Journal of Vacuum Science and Technology B 27, 209, 2009). Measured with Ti alone, in other stacks: about +0.25 V for 1 nm of its oxide (Maeng et al., Applied Physics Letters 96, 082905, 2010).", "limits": "There is no silicon channel, gate metal or fixed charge, and the layer was put at the interface by hand. The potentials have no explicit long-range electrostatics. PET-MAD's energies favour large dipoles more than r²SCAN's do, so it probably exaggerates differences between layers. The slab's free faces can set its gap. The melt's height is fixed by an assumed volume for each oxide, which the added thickness mostly repeats.", "note": "This is one small glass. Its step scatters from glass to glass by 0.6 to 1.2 V, depending on the layer, so only the mean of many is a prediction. A state's shares are as our DFT code divides it among the atoms, and another division would give other shares.", "caution": "Some of these results are doubtful; see the notes after them.", "zero_of_the_shifts": "The blank only adds HfO₂ to HfO₂, which should shift nothing, yet its vacuum step lies 0.26 ± 0.05 V from that of the stack with no layer, for an unknown cause. So the zero of these shifts is unsure by about that much, and those from the blank were mostly more negative than the measured ones. This layer's mean shift is negative from the blank and positive from the stack with no layer, so the calculation doesn't show which way it moves a threshold.", "threshold_shift_of_all_cells_V": {"mean": -0.188, "standard_error": 0.069, "cells": 127, "mean_from_the_stack_with_no_layer": 0.077}, "r2SCAN": {"vacuum_step_hafnia_less_silica_eV": -0.85, "slab_gap_eV": 3.985, "highest_filled_state_shares": {"O": 0.95, "Si": 0.0, "Hf": 0.05, "Ti": 0.0, "Dy": 0.0}, "lowest_empty_state_shares": {"O": 0.25, "Si": 0.0, "Hf": 0.09, "Ti": 0.65, "Dy": 0.01}, "threshold_shift_V": -0.79, "largest_force_left_eV_per_angstrom": 0.051, "dopants": {"Dy": {"effective_coordination_number": 5.06, "oxygen_bond_angstrom": 2.252, "share_of_its_oxygens_on_Si": 0.26, "share_of_its_oxygens_on_Hf": 0.58}, "Ti": {"effective_coordination_number": 3.87, "oxygen_bond_angstrom": 1.814, "share_of_its_oxygens_on_Si": 0.25, "share_of_its_oxygens_on_Hf": 0.62}}, "Si_O_Si_bridges": 44, "oxygens_on_one_Si": 8, "O_O_bonds": 0}, "HSE06_on_that_structure": {"vacuum_step_hafnia_less_silica_eV": -0.961, "slab_gap_eV": 5.32}, "structure_from_the_learned_potentials": {"cell_angstrom": [10.5, 10.5, 29.0], "elements": "O O Si O Si O Si O O O O Si O Si O O Si O O O O O O Si O O O O Si O O O Si Si Si O O Si O O Si O Si O O Si Si O O Si O Si Si O Si Si O O O O O O O O O O O Si O O Si Si O O Hf Hf O O O Hf Hf O O O O Hf Hf O Hf O Hf Hf O O O O O O O Hf Hf O O O O O O O O O Hf Hf O O O Hf Hf O O Hf O Hf O O O O Hf O Hf Hf O Hf Hf O O O O O Hf O Hf O O O O Ti O Dy O O Dy O O O O O Ti Dy O Dy O Dy O Dy O", "tags": "000011001110110101010000001100001000010110110011101011110100011001001010111221221112122122212111212211112111122112121222212221112221122212121221111111111111111111111", "positions_angstrom": [[2.664, 7.051, 7.476], [5.564, 3.476, 7.947], [6.219, 0.589, 6.977], [2.446, 10.055, 8.887], [5.364, 2.08, 11.322], [5.849, 1.026, 10.196], [6.163, 3.412, 6.447], [1.375, 8.033, 5.443], [5.63, 9.736, 13.766], [6.542, 6.9, 10.074], [9.894, 9.85, 12.541], [8.824, 4.387, 7.265], [6.716, 2.702, 12.158], [8.266, 2.83, 11.562], [7.292, 1.156, 8.089], [0.721, 5.5, 10.486], [5.41, 6.345, 5.953], [3.964, 7.194, 9.768], [6.736, 7.254, 5.644], [0.212, 10.497, 10.078], [0.376, 8.959, 7.695], [8.032, 5.595, 7.945], [9.531, 3.603, 8.505], [0.558, 3.048, 8.527], [3.46, 4.846, 8.526], [6.916, 9.828, 6.243], [4.48, 1.062, 12.239], [7.971, 2.522, 10.02], [0.179, 8.973, 6.096], [4.008, 6.889, 5.259], [3.392, 2.081, 8.547], [5.607, 4.732, 5.629], [0.388, 4.102, 11.217], [7.649, 8.38, 6.435], [3.836, 6.4, 8.403], [9.908, 4.815, 6.124], [5.872, 1.86, 5.98], [9.583, 0.209, 11.198], [5.21, 6.528, 7.552], [0.998, 8.08, 10.12], [9.449, 10.34, 14.087], [7.77, 8.082, 8.045], [5.158, 7.355, 10.886], [9.112, 6.963, 10.053], [9.162, 8.438, 5.797], [3.307, 0.58, 7.925], [7.828, 6.83, 9.063], [9.412, 1.685, 11.924], [9.251, 4.141, 11.7], [0.934, 4.253, 6.019], [1.154, 3.976, 12.64], [4.21, 3.451, 8.811], [7.349, 1.079, 9.655], [3.027, 9.488, 13.033], [0.994, 9.382, 9.151], [4.518, 9.893, 12.573], [0.987, 2.714, 5.397], [4.598, 3.286, 10.474], [1.383, 4.032, 7.548], [1.86, 5.415, 5.386], [4.829, 0.07, 7.673], [0.885, 2.986, 10.123], [8.19, 10.413, 10.414], [2.594, 0.757, 6.47], [7.766, 3.491, 6.465], [8.009, 5.137, 14.464], [0.278, 0.039, 5.59], [2.464, 6.873, 5.856], [4.786, 6.375, 12.09], [0.528, 1.597, 7.779], [0.046, 6.956, 10.823], [1.073, 1.298, 6.249], [0.477, 3.72, 15.451], [8.583, 7.01, 18.34], [9.358, 5.238, 19.413], [2.537, 8.734, 23.32], [1.066, 8.737, 21.927], [2.9, 4.551, 16.894], [9.037, 8.746, 21.719], [2.539, 1.732, 23.319], [9.297, 8.673, 19.553], [6.9, 6.875, 16.494], [7.259, 5.28, 19.457], [1.391, 10.486, 23.741], [0.38, 0.353, 14.714], [2.538, 5.23, 23.317], [10.455, 3.484, 22.204], [7.316, 8.945, 19.242], [7.792, 5.236, 23.304], [3.836, 6.983, 23.69], [5.201, 6.985, 22.214], [3.662, 1.69, 19.57], [3.835, 10.484, 23.695], [0.41, 5.164, 18.034], [10.077, 10.493, 20.059], [3.41, 3.205, 14.127], [9.038, 1.735, 21.722], [6.982, 9.982, 16.536], [1.07, 5.233, 21.921], [5.199, 10.485, 22.217], [3.66, 5.173, 19.46], [2.438, 1.936, 16.32], [9.908, 9.165, 17.637], [7.377, 1.456, 19.063], [3.783, 8.739, 21.734], [6.365, 3.705, 16.589], [2.698, 6.95, 18.912], [5.03, 3.44, 20.09], [8.574, 3.529, 18.393], [6.313, 8.736, 21.921], [5.202, 3.484, 22.214], [4.267, 3.174, 15.92], [10.294, 3.512, 20.169], [6.315, 1.733, 21.927], [4.964, 5.044, 14.911], [10.456, 6.985, 22.203], [3.664, 8.663, 19.547], [9.088, 6.988, 23.672], [6.645, 10.483, 23.739], [7.79, 8.736, 23.306], [9.041, 5.237, 21.719], [6.435, 6.951, 18.581], [1.391, 3.485, 23.741], [9.086, 10.488, 23.682], [3.787, 1.732, 21.733], [2.629, 10.416, 18.957], [1.201, 3.442, 17.373], [5.392, 1.588, 15.281], [7.793, 1.734, 23.31], [10.453, 10.488, 22.207], [3.835, 3.48, 23.69], [6.208, 10.426, 18.366], [9.358, 1.869, 19.463], [6.315, 5.236, 21.92], [6.646, 3.488, 23.735], [1.394, 6.982, 23.735], [5.131, 5.317, 18.186], [9.086, 3.486, 23.675], [8.78, 7.94, 16.443], [3.787, 5.231, 21.734], [6.551, 3.491, 18.581], [1.069, 1.736, 21.925], [6.647, 6.987, 23.734], [4.998, 7.011, 20.136], [5.093, 8.93, 11.361], [6.511, 0.3, 14.937], [5.001, 8.666, 18.112], [1.743, 6.574, 16.729], [4.956, 10.484, 20.085], [1.964, 6.376, 14.399], [1.365, 8.484, 13.911], [8.18, 0.808, 14.218], [10.138, 6.696, 15.849], [1.862, 8.664, 16.064], [4.947, 1.805, 18.03], [2.56, 3.356, 19.2], [6.648, 5.247, 15.55], [1.268, 10.459, 17.089], [0.196, 1.743, 17.962], [10.181, 5.369, 14.095], [9.171, 8.906, 14.745], [3.464, 5.253, 13.306], [10.291, 7.016, 20.143], [1.502, 2.278, 14.241], [0.042, 7.048, 12.444]]}, "structure_after_r2SCAN": {"cell_angstrom": [10.5, 10.5, 29.0], "elements": "O O Si O Si O Si O O O O Si O Si O O Si O O O O O O Si O O O O Si O O O Si Si Si O O Si O O Si O Si O O Si Si O O Si O Si Si O Si Si O O O O O O O O O O O Si O O Si Si O O Hf Hf O O O Hf Hf O O O O Hf Hf O Hf O Hf Hf O O O O O O O Hf Hf O O O O O O O O O Hf Hf O O O Hf Hf O O Hf O Hf O O O O Hf O Hf Hf O Hf Hf O O O O O Hf O Hf O O O O Ti O Dy O O Dy O O O O O Ti Dy O Dy O Dy O Dy O", "tags": "000011001110110101010000001100001000010110110011101011110100011001001010111221221112122122212111212211112111122112121222212221112221122212121221111111111111111111111", "positions_angstrom": [[2.664, 7.051, 7.476], [5.564, 3.476, 7.947], [6.219, 0.589, 6.977], [2.446, 10.055, 8.887], [5.358, 2.104, 11.318], [5.826, 1.082, 10.159], [6.163, 3.412, 6.447], [1.375, 8.033, 5.443], [5.666, 9.671, 13.654], [6.545, 6.882, 10.046], [9.987, 9.877, 12.427], [8.824, 4.387, 7.265], [6.727, 2.721, 12.136], [8.276, 2.863, 11.536], [7.292, 1.156, 8.089], [0.721, 5.506, 10.395], [5.41, 6.345, 5.953], [3.959, 7.178, 9.772], [6.736, 7.254, 5.644], [0.183, 10.541, 9.978], [0.376, 8.959, 7.695], [8.032, 5.595, 7.945], [9.531, 3.603, 8.505], [0.558, 3.048, 8.527], [3.46, 4.846, 8.526], [6.916, 9.828, 6.243], [4.498, 1.052, 12.21], [7.955, 2.56, 9.998], [0.179, 8.973, 6.096], [4.008, 6.889, 5.259], [3.392, 2.081, 8.547], [5.607, 4.732, 5.629], [0.413, 4.122, 11.16], [7.649, 8.38, 6.435], [3.836, 6.4, 8.403], [9.908, 4.815, 6.124], [5.872, 1.86, 5.98], [9.593, 0.248, 11.128], [5.21, 6.528, 7.552], [0.998, 8.11, 10.116], [9.532, 10.328, 13.974], [7.77, 8.082, 8.045], [5.18, 7.373, 10.856], [9.115, 6.978, 10.026], [9.162, 8.438, 5.797], [3.307, 0.58, 7.925], [7.83, 6.827, 9.051], [9.442, 1.723, 11.856], [9.283, 4.164, 11.659], [0.934, 4.253, 6.019], [1.213, 4.001, 12.556], [4.21, 3.451, 8.811], [7.332, 1.113, 9.652], [3.045, 9.468, 12.916], [0.993, 9.397, 9.135], [4.536, 9.88, 12.487], [0.987, 2.714, 5.397], [4.578, 3.313, 10.481], [1.383, 4.032, 7.548], [1.86, 5.415, 5.386], [4.829, 0.07, 7.673], [0.916, 2.981, 10.104], [8.164, 10.452, 10.419], [2.594, 0.757, 6.47], [7.766, 3.491, 6.465], [8.048, 5.076, 14.256], [0.278, 0.039, 5.59], [2.464, 6.873, 5.856], [4.85, 6.425, 12.086], [0.528, 1.597, 7.779], [0.052, 6.957, 10.772], [1.073, 1.298, 6.249], [0.552, 3.696, 15.302], [8.655, 6.99, 18.143], [9.436, 5.217, 19.205], [2.644, 8.71, 23.084], [1.173, 8.713, 21.691], [2.989, 4.52, 16.743], [9.144, 8.721, 21.484], [2.646, 1.708, 23.084], [9.39, 8.656, 19.34], [6.977, 6.842, 16.278], [7.345, 5.241, 19.227], [1.498, 10.461, 23.505], [0.448, 0.337, 14.619], [2.645, 5.206, 23.082], [10.561, 3.459, 21.969], [7.412, 8.941, 19.015], [7.898, 5.211, 23.068], [3.943, 6.958, 23.454], [5.308, 6.96, 21.978], [3.761, 1.655, 19.353], [3.942, 10.459, 23.459], [0.486, 5.15, 17.827], [10.201, 10.465, 19.829], [3.486, 3.142, 13.962], [9.144, 1.71, 21.486], [7.107, 9.894, 16.333], [1.176, 5.208, 21.686], [5.306, 10.46, 21.981], [3.767, 5.131, 19.214], [2.512, 1.915, 16.146], [9.994, 9.14, 17.425], [7.48, 1.414, 18.818], [3.89, 8.714, 21.498], [6.47, 3.671, 16.369], [2.807, 6.92, 18.687], [5.132, 3.421, 19.855], [8.673, 3.498, 18.181], [6.42, 8.711, 21.685], [5.309, 3.459, 21.978], [4.343, 3.127, 15.754], [10.405, 3.484, 19.927], [6.422, 1.708, 21.692], [4.997, 4.989, 14.742], [10.563, 6.96, 21.967], [3.761, 8.627, 19.32], [9.195, 6.963, 23.436], [6.752, 10.458, 23.503], [7.897, 8.711, 23.07], [9.148, 5.212, 21.483], [6.516, 6.918, 18.35], [1.498, 3.46, 23.505], [9.193, 10.463, 23.447], [3.894, 1.707, 21.498], [2.733, 10.385, 18.738], [1.279, 3.415, 17.227], [5.482, 1.526, 15.147], [7.9, 1.709, 23.074], [10.56, 10.463, 21.971], [3.942, 3.456, 23.454], [6.302, 10.394, 18.144], [9.449, 1.837, 19.253], [6.422, 5.211, 21.684], [6.753, 3.464, 23.499], [1.5, 6.957, 23.5], [5.232, 5.293, 17.938], [9.193, 3.462, 23.44], [8.837, 7.927, 16.261], [3.894, 5.206, 21.498], [6.658, 3.448, 18.349], [1.176, 1.711, 21.689], [6.754, 6.962, 23.498], [5.098, 6.981, 19.9], [5.122, 8.963, 11.248], [6.592, 0.246, 14.775], [5.095, 8.634, 17.882], [1.817, 6.536, 16.557], [5.062, 10.459, 19.848], [2.03, 6.336, 14.268], [1.4, 8.427, 13.801], [8.26, 0.794, 14.082], [10.208, 6.693, 15.671], [1.943, 8.624, 15.903], [5.036, 1.795, 17.807], [2.651, 3.309, 19.008], [6.693, 5.218, 15.342], [1.352, 10.434, 16.91], [0.265, 1.712, 17.744], [10.218, 5.327, 13.987], [9.25, 8.872, 14.56], [3.489, 5.209, 13.166], [10.394, 6.996, 19.907], [1.564, 2.251, 14.101], [0.055, 7.014, 12.385]]}, "notes_on_the_results": {"known_limit": "Where our DFT code holds a lanthanide's 4f shell in the core, it uses pslibrary's PAW files with an added f projector. That projector was set by agreement with VASP, so a repeat in VASP isn't wholly independent. "}, "run_times": ["melt and quench of 2 cells with the learned potential PET-MAD, 64 runs (165 atoms): 1,990 to 5,839 s each on 4 vCPUs (AMD EPYC, Intel Xeon).", "r²SCAN relaxation in our DFT code, 128 runs (165 atoms): 114 to 1,464 s each on 16 vCPUs (AMD EPYC, Intel Xeon).", "HSE06 single point in our DFT code, 4 runs (165 atoms): 517 to 882 s each on 16 vCPUs (AMD EPYC)."]}